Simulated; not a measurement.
{"formula": "CaWO4", "space_group": "I4_1/a", "property": "the electronic and static permittivities, Born charges and optical vibrations at Γ", "method": {"name": "the dielectric response, starting from the crystal as relaxed in PBEsol", "program": "our DFT code", "run_in": "PBEsol", "as_run": ["Our DFT code calculated the response to a field and the vibrations at Γ by perturbation theory in PBEsol, for the relaxed crystal."], "by_quantity": ["birefringence: PBEsol, of the electrons alone, at long wavelengths; in size", "refractive index: PBEsol, of the electrons alone, at long wavelengths"], "in_general": "Perturbation theory gives the electronic permittivity and, except in most magnets, the Born charges. Where it can't take the ground state's functional, another stands in. Harmonic vibrations give the ions' part. Against measurements, r²SCAN's electronic permittivity was typically 5% off (HSE06's 2%), at worst 31% high or 66% low, and the top frequency 3%. Across 120 crystals, r²SCAN's static permittivity was typically 4% off below 20, and 21% above. Our DFT code gives the electrons' response and force constants. A repeat uses VASP. Our own scripts take slopes where runs give only forces or Berry phases, impose symmetry and sum rules, find the modes, and apply Gonze and Lee's formulas."}, "notes": ["Our DFT code calculated the response to a field and the vibrations at Γ by perturbation theory in PBEsol, for the relaxed crystal."], "values": {"electronic_permittivity": 3.93, "static_permittivity": 11.5, "refractive_index": 1.982, "birefringence": 0.02, "lowest_optical_vibration_at_Γ_in_cm⁻¹": 77, "highest_vibration_at_Γ_without_the_longitudinal_shift_in_cm⁻¹": 906, "highest_vibration_at_Γ_with_the_longitudinal_shift_in_cm⁻¹": 906}, "structure": {"origin_choice": 2, "cell": {"a": 5.223, "c": 11.254}, "sites": [["Ca", "4a", 0, 0.25, 0.125], ["W", "4b", 0, 0.25, 0.625], ["O", "16f", 0.1559, 0.0084, 0.712]], "relaxed_in": "PBEsol", "starting_structure": "a measured one from the Crystallography Open Database"}, "notes_on_the_results": {"notes": ["Electronic permittivity ε∞, with the ions held: 3.90 in the plane of a and b and 3.98 along c, with a mean of 3.93. Well below the gap and above the vibrations, the mean gives a refractive index of 1.982, and the birefringence is 0.020, with the higher index for a field along c.", "Born charges in e, as means over directions: Ca +2.86, W +4.60, O −1.86 (principal values −3.24, −1.25 and −1.11).", "Static permittivity, with the ions free and the cell held: 12.1 in the plane of a and b and 10.2 along c, with a mean of 11.5. Of the 7.56 that the ions add to the mean, 3.04 comes from the vibration at 195 cm⁻¹ (kinetic energy 83% Ca and 11% W), 1.59 from that at 228 cm⁻¹ (70% O and 29% Ca) and 0.98 from that at 134 cm⁻¹ (94% O). The polar vibrations' mean frequency, weighted by what each adds and taken over inverse squares, is 206 cm⁻¹.", "Optical vibrations at Γ, without the longitudinal shift, run from 77 to 906 cm⁻¹, and number 33. The lowest one's kinetic energy is 84% W and 15% O, and the highest one's 100% O. With the field that a long polar wave brings, the polar vibrations reach 885 cm⁻¹ at most, so the highest frequency is still the 906 of one that isn't polar."]}, "run_times": {"this_calculation": ["Our DFT code, PBEsol DFPT Γ-point phonons, permittivity and Born charges with their ground state (12 atoms, 75 k-points): 83 s on 16 vCPUs (Intel Xeon)."]}}